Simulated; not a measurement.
{"formula": "Sr5BiAs2", "space_group": "I4/mcm", "property": "band gap and magnetic moments under pressure", "method": {"name": "r²SCAN+rVV10, from cells of slightly less and more volume with the shape and atoms relaxed, at 0 K", "program": "dft", "known_error": "In our tests of r²SCAN on nine mostly stiff crystals without moments, the gap's dE/d ln V was on average 1.0 eV from the measured one and its dE/dP 7 meV per GPa, though a soft crystal's error per GPa can be many times that, and those tests say nothing of a magnet's slopes."}, "notes": ["The slopes leave out spin–orbit coupling, which can change them.", "The remaining notes are on the crystal's structure and ground state.", "Without spin–orbit coupling, the gap in r²SCAN+rVV10 of a compound of Pb, Bi or Po can be far wider than the real one, as it is in PbTe and Bi₂Te₃.", "r²SCAN+rVV10 can choose the wrong magnetic order, or give one to a crystal that really has none."], "caution": "Some of these results are doubtful; see the notes after them.", "structure": {"cell": {"a": 8.579, "c": 14.663}, "sites": [["Sr", "4c", 0, 0, 0], ["Sr", "16l", 0.1512, 0.6512, 0.1335], ["Bi", "4a", 0, 0, 0.25], ["As", "8h", 0.3433, 0.8433, 0]], "relaxed_in": "r²SCAN+rVV10", "starting_structure": "a guess, made by putting other elements into another crystal's structure, and relaxing or resizing it with learned potentials"}, "values": {"gap_slope_with_pressure_meV_per_GPa": 23.6, "gap_slope_with_log_volume_eV": -0.81, "least_direct_gap_slope_with_log_volume_eV": -0.01, "log_moment_slope_with_log_volume": -0.05, "hydrostatic_bulk_modulus_GPa": 34.3}, "ground_state": {"method": "r²SCAN+rVV10", "program": "dft", "energy_above_hull_meV_per_atom": 0, "band_gap_eV": 0.1, "band_gap_with_spin_orbit_eV": 0.1, "magnetic_order": "ferromagnetic", "kind_of_order_is_decided_in_this_method": false}, "notes_on_the_results": {"notes": ["With 1% less and more volume (steps of 0.01 in ln V), and the shape and atoms relaxed, in the same magnetic order, the pressure changes by +0.35 and −0.34 GPa, which is a bulk modulus of 34.3 GPa. Each 1% of volume changes a by 0.30% and c by 0.41%.", "The r²SCAN+rVV10 gap changes by +8 meV when squeezed and by −8 meV when stretched, so dE/d ln V is −0.81 eV and dE/dP is 23.6 meV per GPa.", "The least direct gap changes by 0 meV when squeezed and by 0 meV when stretched, so its dE/d ln V is −0.01 eV and its dE/dP is 0.2 meV per GPa.", "The integral of the spin density's size, which is 0.13 μB per atom, changes by +0.04% when squeezed and by −0.06% when stretched, so d ln m/d ln V is −0.05. The net moment changes by 0.000 and −0.001 μB per formula unit.", "A slope of under 1 eV in the volume is within the method's error, so even its sign is unsure.", "The remaining notes are on the crystal's structure and ground state.", "The magnetic order is undecided, since a rougher run with opposed spins, which are slight within the atomic spheres, ended near or below parallel spins and wasn't followed up."]}, "run_times": {"this_property": ["r²SCAN+rVV10 relaxation in a fixed cell, 5 runs (16 atoms, 75 k-points, spin-polarised): from 12 s (1 step) to 26 s (4 steps) on 16 vCPUs (AMD EPYC), summing to 92 s.", "r²SCAN+rVV10 single point with band energies, 3 runs (16 atoms, 75 k-points, spin-polarised): from 25 s (bands at 51 k-points) to 30 s (bands at 43 k-points) on 16 vCPUs, summing to 81 s.", "Together these used 46 vCPU-minutes."]}}